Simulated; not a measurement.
{"formula": "C12H10CoN2O6", "space_group": "C2/c", "property": "electric field gradients and quadrupole couplings", "method": {"name": "r²SCAN+rVV10", "program": "dft", "known_error": "In our tests on 74 crystals, none a known magnet or with a U, 83 quadrupole couplings lay typically 10% from the measured ones, but small ones can be far off, and in four salts with nearly degenerate d orbitals Fe's Mössbauer splittings were mostly 1.6 to 3 times too large."}, "notes": ["The gradients are for atoms at rest. Vzz is the tensor's principal value of largest size. A coupling is the size of eQVzz/h, for the isotope's tabulated quadrupole moment Q (Stone, IAEA, INDC(NDS)-0833, 2021). A site's number counts its element's sites in the structure's order.", "The gradients are those of the magnetic state, whose order, uneven filling of the orbitals or slight distortion can give a site a gradient or an asymmetry that the structure's symmetry forbids. Where it makes a site's atoms differ, the largest is given. An NQR line leaves out the hyperfine field of that order, which would split it.", "Our tests had no ²H, and no ¹⁴N in a molecule. Where water or a CH₃, NH₃ or NH₄ group turns, a measured coupling is an average, and can be far smaller.", "The remaining notes are on the crystal's structure and ground state.", "Without a U, the gap in r²SCAN+rVV10 of a compound with moments on an open d shell can be several times too narrow.", "r²SCAN+rVV10 can choose the wrong magnetic order, or give one to a crystal that really has none."], "caution": "Some of these results are doubtful; see the notes after them.", "values": {"sites": {"N": {"Vzz_1e21_V_per_m2": -7.14, "asymmetry": 0.08, "isotope": "14N", "quadrupole_coupling_size_MHz": 3.53, "highest_NQR_line_MHz": 2.72}, "H1": {"Vzz_1e21_V_per_m2": 2.8, "asymmetry": 0.04, "isotope": "2H", "quadrupole_coupling_size_MHz": 0.193, "highest_NQR_line_MHz": 0.147}, "H2": {"Vzz_1e21_V_per_m2": 2.77, "asymmetry": 0.07, "isotope": "2H", "quadrupole_coupling_size_MHz": 0.191, "highest_NQR_line_MHz": 0.147}, "H3": {"Vzz_1e21_V_per_m2": 3.07, "asymmetry": 0.13, "isotope": "2H", "quadrupole_coupling_size_MHz": 0.212, "highest_NQR_line_MHz": 0.166}, "H4": {"Vzz_1e21_V_per_m2": 2.84, "asymmetry": 0.06, "isotope": "2H", "quadrupole_coupling_size_MHz": 0.196, "highest_NQR_line_MHz": 0.15}, "H5": {"Vzz_1e21_V_per_m2": 3.42, "asymmetry": 0.12, "isotope": "2H", "quadrupole_coupling_size_MHz": 0.236, "highest_NQR_line_MHz": 0.184}, "Co": {"Vzz_1e21_V_per_m2": 11.0, "asymmetry": 0.64, "Vzz_axis": "at 73° to its shortest bond (to N)", "isotope": "59Co", "quadrupole_coupling_size_MHz": 111, "highest_NQR_line_MHz": 22.8}, "C1": {"Vzz_1e21_V_per_m2": 3.59, "asymmetry": 0.22}, "C2": {"Vzz_1e21_V_per_m2": 1.96, "asymmetry": 0.87}, "C3": {"Vzz_1e21_V_per_m2": 2.5, "asymmetry": 0.33}, "C4": {"Vzz_1e21_V_per_m2": 3.88, "asymmetry": 0.16}, "C5": {"Vzz_1e21_V_per_m2": 3.02, "asymmetry": 0.84}, "C6": {"Vzz_1e21_V_per_m2": 3.15, "asymmetry": 0.02}, "O1": {"Vzz_1e21_V_per_m2": -13.0, "asymmetry": 0.61, "isotope": "17O", "quadrupole_coupling_size_MHz": 8.02, "highest_NQR_line_MHz": 2.26}, "O2": {"Vzz_1e21_V_per_m2": -12.1, "asymmetry": 0.6, "isotope": "17O", "quadrupole_coupling_size_MHz": 7.5, "highest_NQR_line_MHz": 2.12}, "O3": {"Vzz_1e21_V_per_m2": -12.3, "asymmetry": 0.77, "isotope": "17O", "quadrupole_coupling_size_MHz": 7.61, "highest_NQR_line_MHz": 2.09}}}, "structure": {"cell": {"a": 11.088, "b": 7.823, "c": 12.848, "beta": 99.31}, "sites": [["N", "8f", 0.0654, 0.0896, 0.3428], ["H", "8f", 0.1262, 0.2962, 0.0268], ["H", "8f", 0.1509, 0.2392, 0.4635], ["H", "8f", 0.1872, 0.4354, 0.2022], ["H", "8f", 0.2133, 0.0112, 0.084], ["H", "8f", 0.2492, 0.2654, 0.2602], ["Co", "4e", 0, 0.2943, 0.25], ["C", "8f", 0.0229, 0.3748, 0.6476], ["C", "8f", 0.0285, 0.0667, 0.8061], ["C", "8f", 0.0437, 0.2084, 0.874], ["C", "8f", 0.1127, 0.1879, 0.9738], ["C", "8f", 0.1277, 0.1087, 0.4399], ["C", "8f", 0.1585, 0.0288, 0.0069], ["O", "8f", 0.0391, 0.4891, 0.3631], ["O", "8f", 0.1374, 0.3654, 0.6712], ["O", "8f", 0.1776, 0.3117, 0.2142]], "relaxed_in": "r²SCAN+rVV10", "starting_structure": "a measured one from the Crystallography Open Database"}, "ground_state": {"method": "r²SCAN+rVV10", "program": "dft", "energy_above_hull_meV_per_atom": 179, "magnetic_order": "antiferromagnetic"}, "notes_on_the_results": {"notes": ["By Löwdin's projections, Co's d orbitals hold 7.25 electrons, and dxy + dx²−y² − (dxz + dyz)/2 − dz² is +0.34, with z along the axis of Vzz. These counts move charge from anions to cations, so they compare only between sites with like neighbours, and to about 0.03 electron. A positive imbalance makes Vzz more positive, but uneven p orbitals, which aren't counted, often outweigh it.", "Where the asymmetry is near 1, Vzz's sign and axis say little."]}, "run_times": {"this_property": ["r²SCAN+rVV10 single point with electric field gradients (124 atoms, 50 k-points, spin-polarised): 3.5 min on 16 vCPUs (AMD EPYC).", "r²SCAN+rVV10 single point (124 atoms, 50 k-points, spin-polarised): 5.2 min on 16 vCPUs (AMD EPYC).", "Together these used 2.3 vCPU-hours."]}}